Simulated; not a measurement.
{"formula": "TaMnRhGa", "space_group": "F-43m", "property": "refractive index and optical absorption", "method": {"name": "r²SCAN by independent particles, moved to HSE06's gap, without excitons, local fields, phonons or spin–orbit coupling", "program": "dft"}, "notes": ["The onsets share the error of HSE06's gap. In our tests on eight compounds of Cr, Fe, Co or Ni without moments, HSE06's gap was always wider than the measured one, by 0.5 to 2.3 eV, about as much as it lay above plain r²SCAN's.", "The remaining notes are on the crystal's structure and ground state.", "In an intermetallic compound, boride, carbide or silicide of a transition metal, the gap in r²SCAN can be too wide as well as too narrow."], "caution": "Some of these results are doubtful; see the notes after them.", "structure": {"cell": {"a": 6.056}, "sites": [["Ta", "4a", 0, 0, 0], ["Mn", "4c", 0.25, 0.25, 0.25], ["Rh", "4d", 0.75, 0.75, 0.75], ["Ga", "4b", 0.5, 0.5, 0.5]], "relaxed_in": "r²SCAN", "starting_structure": "a calculated one from the Open Quantum Materials Database"}, "values": {"refractive_index_at_long_wavelengths": 4.66, "electronic_permittivity": 21.7, "refractive_index_at_589_nm": 5.76, "abbe_number": null, "onset_of_direct_absorption_at_1_per_μm_eV": 1.41, "onset_above_band_gap_eV": 0.5, "onset_of_direct_absorption_at_10_per_μm_eV": 1.86, "direct_absorption_at_589_nm_per_μm": 14, "efficiency_of_an_ideal_solar_cell_0.5_μm_thick_by_direct_absorption_percent": 18.3}, "ground_state": {"method": "r²SCAN", "program": "dft", "energy_above_hull_meV_per_atom": 89, "magnetic_order": "none"}, "notes_on_the_results": {"notes": ["The shift to HSE06's gap, of 1.02 eV, is probably set by d or f levels. It would then be false for the other transitions, and this spectrum far from the real one.", "Every transition is moved up by 1.02 eV, which makes the least direct gap 1.41 eV, as in HSE06. The band gap in HSE06 is 0.91 eV, and without phonons nothing is absorbed between the two.", "The transition across r²SCAN's least direct gap, at Γ, is weak: its Kane energy 2|p|²/m is 0.98 eV, as a mean over polarisations. Several states lie at each end, and the Kane energy is summed over those at one end. The first transition at that point whose mean Kane energy is 1 eV or more lies 2.25 eV higher.", "Up to 8 eV, the mean ε₂, smoothed by 0.1 eV, has peaks of 30 at 3.1 eV, 31 at 4.0 eV and 11 at 6.9 eV.", "Light of 589 nm lies above the direct gap, so the index there is the real part of a complex one, which we haven't tested and which can change fast with the wavelength. The index rises by 0.8683 from 656 to 486 nm, for an Abbe number of 5.5, which doesn't count, since the crystal absorbs at or near those wavelengths.", "Sunlight (AM1.5G) offers 52.1 mA/cm² above the band gap of 0.91 eV, of which a film 500 nm thick on a mirror, with no reflection at its front, absorbs 32.3 by direct transitions. With only the radiative loss of a perfect absorber with that gap, a film's efficiency would be 18.3%. With so indirect a gap a real film also absorbs with a phonon's help, as silicon does, and could be far more efficient. That is as uncertain as the absorption near the edge.", "The shift exceeds the gap that it corrects, so the strength of the absorption near the edge is uncertain.", "Spin–orbit coupling, which is left out, narrows the least direct gap by 0.10 eV, and may move the onsets by as much."], "on_the_method": {"known_error": "In our test on pyrite, in which so large a shift was set by d levels, this method put the edge of absorption over 1 eV too high."}}, "run_times": {"this_property": ["HSE06 single point with band energies (4 atoms, 7×7×7 k-mesh, bands at 3 k-points): 13 s on 16 vCPUs (AMD EPYC).", "r²SCAN single point with independent-particle optics (4 atoms, 8×8×8 k-mesh, 57 bands, k·p interpolation between the k-points): 23 s on 4 vCPUs (AMD EPYC).", "r²SCAN single point with independent-particle optics (4 atoms, 8×8×8 k-mesh, 1 k-point for the optics, 21 empty bands): 7 s on 4 vCPUs (AMD EPYC).", "Together these used 5.5 vCPU-minutes."]}}